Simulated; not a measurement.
{"formula": "Nb6MnRu", "space_group": "I4/mmm", "property": "orbital make-up of the electronic states", "method": {"name": "r²SCAN, with Löwdin's projections of the states", "program": "our DFT code", "known_error": "In our tests on 61 crystals, our DFT code and VASP agreed within 0.05 eV on a centre and 1 point on a share nine times in ten, but another choice of orbitals often changes a share by 10 to 60% of itself, and typically moves a centre by 0.1 eV, or by 0.3 for an early metal's d and 0.7 for a metal's p."}, "notes": ["Our DFT code projects the states on free atoms' orbitals, made orthogonal by Löwdin's method, and our own script averages over energy, so counts and shares are approximate.", "A shell's centre is the mean energy of the middle 80% of its filled states, over all its element's atoms, and its marks are the means around their 10% and 90% points. Its count includes its share of the bonds, so a formally empty shell has one too.", "Energies are from the Fermi level, and states are counted down to −12 eV, or −17 for Nb 4d. A shell may have gaps between its marks, so its centre is a mean and needn't be a level. Weight in a distant band can pull a mark far out, and the centre too.", "Densities of states are of both spins, and are converged to about 5%, except beside narrow peaks and in dips. Those at the Fermi level are averaged over about 0.1 eV, so beside a steep edge they take in its tail.", "The rest of the states lies in shells that aren't named, such as most elements' outer s, or in no orbital, as between the atoms. Most metals' empty p shells aren't projected on, so their neighbours' counts and shares take in part of that weight.", "The remaining notes are on the crystal's structure and ground state.", "r²SCAN can give a metal moments that are too large, or that the real one lacks, and can choose the wrong order."], "values": {"filled_shells": {"Nb 4d": {"electrons_per_atom": 4.2, "centre_eV": -2.02, "lower_mark_eV": -3.9, "upper_mark_eV": -0.5}, "Mn 3d": {"electrons_per_atom": 5.7, "centre_eV": -2.25, "lower_mark_eV": -3.7, "upper_mark_eV": -0.4}, "Ru 4d": {"electrons_per_atom": 7.2, "centre_eV": -2.88, "lower_mark_eV": -4.1, "upper_mark_eV": -1.1}}, "states_at_the_fermi_level_per_eV_per_atom": 0.65, "mean_states_per_eV_per_atom_in_ranges_from_the_fermi_level": {"−1.5 to 0 eV": 1.19, "−0.3 to 0 eV": 0.96, "0 to 0.3 eV": 0.59, "0 to 1.5 eV": 0.84}, "shares_at_the_fermi_level_percent": {"Nb 4d": 65, "Mn 3d": 15, "Ru 4d": 5, "the rest": 15}, "states_at_the_fermi_level_per_eV_per_atom_of_its_element": {"Nb 4d": 0.56, "Mn 3d": 0.77, "Ru 4d": 0.28}}, "structure": {"cell": {"a": 4.571, "c": 12.876}, "sites": [["Nb", "4e", 0, 0, 0.2468], ["Nb", "8g", 0, 0.5, 0.1219], ["Mn", "2a", 0, 0, 0], ["Ru", "2b", 0, 0, 0.5]], "relaxed_in": "r²SCAN", "starting_structure": "a calculated one from the Alexandria database"}, "ground_state": {"method": "r²SCAN", "program": "our DFT code", "energy_above_hull_meV_per_atom": 55, "magnetic_order": "antiferromagnetic"}, "notes_on_the_results": {"notes": ["Within 1.5 eV of the Fermi level the density of states, per eV and atom and averaged over about 0.1 eV, is highest (1.37) at −1.35 eV. Within 1.5 eV of the Fermi level it is lowest (0.56) at +0.35 eV."]}, "run_times": {"this_property": ["Our DFT code, r²SCAN single point with density of states (16 atoms, 192 k-points, 980-point k-mesh for the density of states, spin-polarised): 44 s on 16 vCPUs (AMD EPYC)."]}}